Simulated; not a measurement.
{"formula": "Sr3Ce2HfP6", "space_group": "C2/m", "property": "Bader charges", "method": {"name": "r²SCAN+rVV10, with Bader's analysis of the density", "program": "our DFT code", "known_error": "In our tests on over 100 crystals, our DFT code's and VASP's mean charges of an element differed by 0.01 e in the median, and by about 0.3 e at most, in perchlorates, where our DFT code's match a calculation with all the electrons."}, "notes": ["A Bader charge is not an oxidation state: in a salt it's usually smaller, and in an alloy it also counts how the atoms share the space.", "Our own script averages the atoms' charges, and gives any maximum of the density on a bond between two like atoms of a non-metal or metalloid to those atoms.", "The values leave out spin–orbit coupling.", "The remaining notes are on the crystal's structure and ground state.", "r²SCAN leaves the 4f electron of trivalent Ce at the Fermi level, which can make an insulator a metal. A partly filled 4f shell has several states in r²SCAN, and a calculation can end in one that is up to 0.1 eV per atom above the lowest."], "caution": "The crystal's structure or ground state is in some doubt; see the notes after the results.", "structure": {"cell": {"a": 7.104, "b": 12.306, "c": 7.289, "beta": 109}, "sites": [["Sr", "2a", 0, 0, 0], ["Sr", "4g", 0, 0.3315, 0], ["Ce", "4h", 0, 0.1663, 0.5], ["Hf", "2d", 0, 0.5, 0.5], ["P", "4i", 0.2531, 0, 0.7149], ["P", "8j", 0.2309, 0.3405, 0.7144]], "relaxed_in": "r²SCAN+rVV10", "starting_structure": "a calculated one from the Alexandria database"}, "values": {"mean_charges_e": {"Sr": 1.42, "Ce": 1.71, "Hf": 1.98, "P": -1.61}, "mean_basin_volumes_Å3": {"Sr": 19.1, "Ce": 19.6, "Hf": 14.3, "P": 31.7}}, "ground_state": {"method": "r²SCAN+rVV10", "program": "our DFT code", "energy_above_hull_meV_per_atom": 10, "magnetic_order": "none"}, "notes_on_the_results": {"notes": ["The remaining notes are on the crystal's structure and ground state.", "At its size, the gap in r²SCAN+rVV10 is typically 20 to 40% too narrow, by our tests, and can be under half the real one.", "Its Ce comes out tetravalent, with no moment, which is doubtful in a compound without N, O, F or Cl: in our tests Ce was trivalent in all 30 such compounds that had a gap and a measured structure, though most of their formulas ask for that. So the real crystal, if it exists, may have moments on Ce, and then a narrower gap or none, whatever the method's usual error."]}, "run_times": {"this_property": ["Our DFT code, r²SCAN+rVV10 single point with Bader charges (12 atoms, 135 k-points): 32 s on 16 vCPUs (Intel Xeon)."]}}